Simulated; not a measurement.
{"formula": "TiNbCo4", "space_group": "F-43m", "property": "magnetic moments under pressure", "method": {"name": "r²SCAN, from cells of slightly less and more volume with the shape and atoms relaxed, at 0 K", "program": "dft", "known_error": "In our tests of r²SCAN on three strongly magnetic metals, the net moment's fall with pressure was within 12% of the measured one in two of them, but three times too small in YFe₂, and in 29 crystals whose d ln m/d ln V was 1 or more, another meta-GGA found no magnetic order in half, and typically differed by a factor of two in the rest."}, "notes": ["The remaining notes are on the crystal's structure and ground state.", "r²SCAN puts the magnetic metals Cr, Fe and Co too low in energy beside many of their compounds, so one that has been made can seem unstable, most of all where that element is among its competing phases.", "r²SCAN can give a metal moments that are too large, or that the real one lacks, and can choose the wrong order."], "structure": {"cell": {"a": 6.722}, "sites": [["Ti", "4a", 0, 0, 0], ["Nb", "4c", 0.25, 0.25, 0.25], ["Co", "16e", 0.6249, 0.6249, 0.6249]], "relaxed_in": "r²SCAN", "starting_structure": "a calculated one from the Alexandria database"}, "values": {"log_moment_slope_with_log_volume": 1.7, "hydrostatic_bulk_modulus_GPa": 200}, "ground_state": {"method": "r²SCAN", "program": "dft", "energy_above_hull_meV_per_atom": 60, "magnetic_order": "ferromagnetic"}, "notes_on_the_results": {"notes": ["With 2% less and more volume (steps of 0.02 in ln V), and the shape and atoms relaxed, in the same magnetic order, the pressure changes by +4.18 and −3.80 GPa, which is a bulk modulus of 200 GPa.", "The integral of the spin density's size, which is 1.14 μB per atom, changes by −3.31% when squeezed and by +3.49% when stretched, so d ln m/d ln V is 1.70. The net moment changes by −0.066 and +0.063 μB per formula unit."]}, "run_times": {"this_property": ["r²SCAN relaxation in a fixed cell, 3 runs (6 atoms, 11×11×11 k-mesh, spin-polarised): from 10 s (1 step) to 14 s (3 steps) on 16 vCPUs (AMD EPYC), summing to 37 s."]}}